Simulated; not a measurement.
{"formula": "SrCaMn2O6", "space_group": "Cmmm", "property": "Bader charges", "method": {"name": "r²SCAN+U (U = 1.7 eV on Mn), with Bader's analysis of the density", "program": "our DFT code", "known_error": "In our tests on over 100 crystals, our DFT code's and VASP's mean charges of an element differed by 0.01 e in the median, and by about 0.3 e at most, in perchlorates, where our DFT code's match a calculation with all the electrons."}, "notes": ["A Bader charge is not an oxidation state: in a salt it's usually smaller, and in an alloy it also counts how the atoms share the space.", "Our own script averages the atoms' charges, and gives any maximum of the density on a bond between two like atoms of a non-metal or metalloid to those atoms.", "The remaining notes are on the crystal's structure and ground state.", "In our tests on oxides, the gap in r²SCAN with a U missed measured ones by 0.5 eV on average, and was about as often too wide as too narrow.", "r²SCAN+U can choose the wrong magnetic order, or give one to a crystal that really has none."], "caution": "The crystal's structure or ground state is in some doubt; see the notes after the results.", "values": {"mean_charges_e": {"Sr": 1.61, "Ca": 1.63, "Mn": 2.03, "O": -1.22}, "mean_basin_volumes_Å3": {"Sr": 14.2, "Ca": 11.4, "Mn": 6.5, "O": 11.4}}, "structure": {"cell": {"a": 7.449, "b": 7.539, "c": 3.798}, "sites": [["Sr", "2a", 0, 0, 0], ["Ca", "2b", 0.5, 0, 0], ["Mn", "4f", 0.25, 0.25, 0.5], ["O", "4e", 0.25, 0.25, 0], ["O", "4h", 0.2869, 0, 0.5], ["O", "4j", 0, 0.2213, 0.5]], "relaxed_in": "r²SCAN+U (U = 1.7 eV on Mn)", "starting_structure": "a calculated one from the Materials Project"}, "ground_state": {"method": "r²SCAN+U", "program": "our DFT code", "energy_above_hull_meV_per_atom": 50, "magnetic_order": "antiferromagnetic"}, "notes_on_the_results": {"notes": ["The remaining notes are on the crystal's structure and ground state.", "Another structure of this formula, one from the Materials Project in space group Pmc2_1, lies 9 meV per atom below the crystal."]}, "run_times": {"this_property": ["Our DFT code, r²SCAN+U single point with Bader charges (20 atoms, 192 k-points, spin-polarised): 18 s on 16 vCPUs (Intel Xeon)."]}}